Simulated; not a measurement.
{"fragment": "Ru(C2H5)Cp(CO)2", "formula": "RuC9H10O2", "covered_by": "(Cp)*, 3 in the cell, or 1.8 a nm²", "abbreviations": {"Cp": "cyclopentadienyl, C5H5"}, "face": "Ru(10-15)", "about": "Part of a network of reactions for the thermal atomic layer deposition of Ru on itself. The slab was cut from the crystal at rev-vdW-DF2's lattice (a = 2.711, c = 4.276 Å), and is 7.2 Å thick, with its lowest 50% of atoms held. It has narrow (0001) terraces, between steps of both close-packed sorts. In rev-vdW-DF2's tests of this slab with Cl, CO and an adatom, a finer k-mesh than the energies' moved an energy of adsorption by up to 0.01 eV (0.6%), a wider cell (where the site was the same) by 0.01 eV (0.6%), and more held layers by 0.13 eV (7.0%), where the percentages are of those energies' mean size.", "method": "Plane-wave PAW DFT in our DFT code. rev-vdW-DF2 made the structures and vibrations, from starts that learned potentials proposed, and r²SCAN+rVV10, optB88-vdW and RPBE are single points on those structures. optB88-vdW is close kin to rev-vdW-DF2, so their agreement shows little. RPBE has no dispersion, so it binds large fragments too weakly, to the slab and to each other. A star marks what is adsorbed. Energies are electronic, with no zero-point energy unless they say so. PET-MAD ran with D3 dispersion. The slab is Ru100, with its lowest 50 atoms held, in a cell of 1.69 nm² by 25 Å, with a dipole correction. Its k-mesh is 2×2 shifted for structures and 2×2 shifted for energies, which are extrapolated from a Gaussian smearing of 0.2 eV. Each energy had a search for lower electronic states. rev-vdW-DF2's also tested for a magnet, and the other methods have spin only where it found one. In a bond or a structure the slab's atoms are marked (s) and the layer's (l), and z is from the slab's highest atom under the layer alone. Atoms count as bonded within 1.22 times the sum of their covalent radii plus 0.1 Å, and hollows of different stacking aren't told apart. Wavenumbers are with the slab held still, so by the reduced mass the stretch of a bond to one of its atoms is too low, by up to about half where that atom is much the lighter. The layer is held still too, so the stretch of a heavy atom's bond to one of its light atoms can be several times too low. The layer's copies are spectators, and whatever the equation names is added to them. Every structure has that same count, which stay whole on the slab but are arranged anew, and its energy is taken against the layer alone, as its own search arranged it, which needn't be the lowest way. What is added can squeeze the spectators into the rest of a small cell, which can cost more than on a wide face at this coverage. Only a metal atom that is added, bare or in a complex, may bond to spectators, and not if one of its ligands is their like. Any other bond to one counts as another species, and so as another step. Whether such a layer would form, or last at a process's temperature, isn't tested here.", "the_layer_alone_in_rev-vdW-DF2": {"copies_by_their_bonds": {"C to 1 Ru (×4); C to 2 Ru": 2, "C to 1 Ru (×5)": 1}}, "known_errors": ["Against 9 binding energies of H, O and small molecules on Ru, Rh and Ir, derived from measurements, the mean absolute error was 0.33 eV (29% of the mean size) in rev-vdW-DF2, 0.49 (43%) in r²SCAN+rVV10, 0.33 (29%) in optB88-vdW and 0.29 (25%) in RPBE. In rev-vdW-DF2, all of them were too strong. RPBE's error is mostly that of NH₃ and two alkanes, which it binds too weakly or not at all. In rev-vdW-DF2, 7 differences between them of over 0.2 eV (0.61 on average) were 25% off, and 100% had the right sign. So rev-vdW-DF2 missed our pass mark (0.2 eV and 25%, with differences under 50% off and 85% right in sign). Trends between faces are barely tested. No measured case had a halogen, a precursor or a large ligand, or was on Mo or a compound.", "In all 26 whole reactions that were checked against tabulated enthalpies (of metal halides, carbonyls and RuO₄), all four methods put the way from the gaseous precursor to the film too far uphill, by a mean 1.6 to 1.9 eV a molecule (47% to 57% of the mean size). Their spread doesn't show this error, and how it's shared among the steps is unknown.", "That check is of clean faces. Among spectators only two values were checked, water's binding among O on Ru and CO's barrier to burning among O on Rh (with 0.44 of a layer, against the measured 0.5), and the mean absolute error was 0.18 eV (20% of the mean size) in rev-vdW-DF2, 0.33 (37%) in r²SCAN+rVV10, 0.18 (21%) in optB88-vdW and 0.27 (30%) in RPBE. These are too few for a pass.", "A lower arrangement may exist. A fragment that is no step's reactant has seldom had such a start.", "Of 161 random states and tops on covered faces, a search twice as long from another seed found one lower by over 0.1 eV for 29 (18%), by 1.12 eV at most, and only a higher one for 25. It found one for 1 of the 2 that had none.", "In 14 random cases with no spin in the narrower cells, VASP's r²SCAN+rVV10 gave the saddles' heights over their two ends within 0.008 eV of this program's on average (1.0% of their mean size), and 0.04 eV at worst."], "search": "The learned potential PET-MAD relaxed 56 starts, and then 48 changes to the lowest. The starts brought the free molecule down onto the layer or into a hole in it, or took its poses from the clean face, so a lower form may lie behind a barrier. Another learned potential relaxed the lowest again. DFT relaxed 5 of the proposed structures. The given state is from one that was taken from the path of a step.", "reaction": "Ru(C2H5)Cp(CO)2(g) → Ru(C2H5)Cp(CO)2*", "its_energy_eV": {"covered": {"rev-vdW-DF2": -3.13, "r²SCAN+rVV10": -3.55, "optB88-vdW": -3.19, "RPBE": -0.55, "range": "3.00 eV, 115% of their mean size (0.42 eV without RPBE)", "signs": "agree"}}, "entrance": "PET-MAD pressed the molecule through the layer onto the slab and lifted it off in several ways, and DFT relaxed only the highest point of the lowest one or two, with the height of its centre held and springs that keep its bonds from stretching far, which can raise it. A point whose layer then moved by over 0.8 Å is passed over, so the easiest way in may be lower. It lay 3.8 Å from the slab, and at -0.28 eV against the free molecule in rev-vdW-DF2. So no clear barrier over the gas was seen, but the potential may hide one further in.", "in_rev-vdW-DF2": {"bonded": "Ru to 2 Ru; C to 1 Ru (×2); O to 1 Ru", "bonded_on_the_clean_face": "Ru to 4 Ru; C to 1 Ru (×4); O to 1 Ru (×2); C to 3 Ru", "bonds_to_the_slab_Å": {"Ru1–Ru(s)": [2.66, 2.88], "C19–Ru(s)": [1.96], "O20–Ru(s)": [2.29], "C21–Ru(s)": [1.96]}, "own_bonds_Å": {"Ru1–C2": 2.2, "C2–C5": 1.52, "Ru1–C9": 2.3, "Ru1–C11": 2.3, "C9–C11": 1.43, "Ru1–C13": 2.25, "C11–C13": 1.44, "Ru1–C15": 2.27, "C13–C15": 1.43, "Ru1–C17": 2.28, "C9–C17": 1.44, "C15–C17": 1.42, "Ru1–C19": 2.01, "C19–O20": 1.23, "Ru1–C21": 2.16, "C21–O22": 1.2}, "bader_charge_e": -0.67, "bader_charges_e": {"Ru1": 0.65, "C2": -0.11, "C5": 0.03, "C9": -0.12, "C11": -0.11, "C13": -0.1, "C15": -0.07, "C17": -0.11, "C19": 0.56, "O20": -1.13, "C21": 0.67, "O22": -1.13}, "work_function_eV": {"the_layer_alone": 3.99, "with_it": 3.9}, "wavenumbers_cm-1": "41 54 61 71 79 106 119 134 150 162 187 225 258 271 273 287 300 315 327 382 425 443 464 490 562 568 585 715 792 801 809 817 829 887 903 934 954 988 1001 1009 1040 1050 1103 1159 1224 1247 1328 1343 1346 1402 1410 1419 1425 1426 1496 1704 2890 2944 2974 2996 3018 3058 3093 3133 3138 3154", "to_the_nearest_spectators_Å": ["H6–H(l) 2.01", "H10–H(l) 2.47", "O22–H(l) 2.52"], "structure_Å": "Ru1 0.00 0.00 2.19; C2 -1.31 -1.27 3.43; H3 -0.62 -1.82 4.09; H4 -1.88 -0.54 4.03; C5 -2.25 -2.24 2.74; H6 -2.83 -1.78 1.93; H7 -1.71 -3.09 2.28; H8 -2.97 -2.66 3.47; C9 1.26 1.91 2.41; H10 1.26 2.73 1.69; C11 2.15 0.79 2.39; H12 2.92 0.61 1.64; C13 1.83 -0.04 3.51; H14 2.31 -0.98 3.77; C15 0.77 0.58 4.24; H16 0.31 0.20 5.14; C17 0.41 1.78 3.56; H18 -0.38 2.46 3.87; C19 0.48 -1.86 1.61; O20 1.00 -2.89 2.03; C21 -1.95 0.83 1.79; O22 -2.87 1.04 2.53; Ru(s) -0.18 -1.26 -0.14; Ru(s) -1.38 1.14 -0.06; Ru(s) 1.15 -3.60 -0.14; H(l) -4.40 -0.56 1.60; H(l) 2.80 4.40 2.66; H(l) -3.69 3.42 2.51"}, "notes": ["Ru(C2H5)Cp(CO)2* is bound differently on the clean face (Ru to 4 Ru; C to 1 Ru (×4); O to 1 Ru (×2); C to 3 Ru), so the two faces' values are of unlike states."], "run_times": ["a search for a fragment's layers with the learned potential PET-MAD (200 atoms): 5,025 s on 16 vCPUs (AMD EPYC).", "anneals by molecular dynamics, and relaxations with a learned potential, and not DFT (130 atoms): 131 s on one shared H100.", "relaxations with a learned potential, and not DFT, 2 runs (130 to 152 atoms): 1 to 4 s each on one shared H100.", "rev-vdW-DF2 relaxation of a slab in our DFT code, 9 runs (130 to 152 atoms): 675 to 2,551 s each on 16 vCPUs (AMD EPYC, Intel Xeon).", "rev-vdW-DF2 single point on a slab in our DFT code, with a search for lower electronic states, 6 runs (130 to 152 atoms): 121 to 1,122 s each on 16 vCPUs (AMD EPYC, Intel Xeon).", "a search for a fragment's poses with the learned potential PET-MAD (122 atoms): 2,779 s on 16 vCPUs (AMD EPYC).", "a search for a fragment's poses among spectators with the learned potential PET-MAD (152 atoms): 1,951 s on 16 vCPUs (Intel Xeon).", "r²SCAN+rVV10 single point on a slab in our DFT code, with a search for lower electronic states, 4 runs (130 to 152 atoms): 363 to 535 s each on 16 vCPUs (AMD EPYC, Intel Xeon).", "optB88-vdW single point on a slab in our DFT code, with a search for lower electronic states, 4 runs (130 to 152 atoms): 110 to 339 s each on 16 vCPUs (AMD EPYC, Intel Xeon).", "RPBE single point on a slab in our DFT code, with a search for lower electronic states, 4 runs (130 to 152 atoms): 96 to 155 s each on 16 vCPUs (AMD EPYC, Intel Xeon).", "rev-vdW-DF2 force constants of an adsorbate by finite differences in our DFT code, 4 runs (152 atoms): 1,164 to 3,499 s each on 16 vCPUs (AMD EPYC, Intel Xeon).", "rev-vdW-DF2 relaxation with a molecule's height held in our DFT code, with the learned potential PET-MAD choosing the steps, 2 runs (152 atoms): 452 to 749 s each on 16 vCPUs (AMD EPYC, Intel Xeon)."]}